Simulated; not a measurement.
{"formula": "AuOsBr6", "space_group": "C2/m", "property": "Mössbauer parameters", "of": {"nucleus": "189Os"}, "method": {"name": "r²SCAN+rVV10", "program": "dft", "known_error": "These runs use the DFT code's usual PAW data, as the ground state did."}, "notes": ["The parameters are for atoms at rest. Velocities are for the γ ray of 36.2 keV. The coupling is eQVzz, for the ground level's tabulated quadrupole moment Q of +860 mb (Stone, IAEA, INDC(NDS)-0833, 2021).", "The hyperfine field rests on the calculated magnetic order, leaves out its orbital and dipolar parts, which can be as large, and isn't given as a value. It has hardly been tested at this nucleus, and may be several times off.", "The isomer shift is against a source of ¹⁸⁹Ir, from the density at the nucleus by a straight line that is fitted to the measured shifts of 5 sites. So few sites, none of them in an alloy, make the known error itself unsure, and three of them are complex ions, which we calculated in salts of our own choice. We haven't compared this nucleus's calculated couplings with measured ones.", "Spin–orbit coupling is left out, which can move the gradients at and beside Au and Os. In our tests it moved some heavy elements' by next to nothing, and Bi's in Bi₂Se₃ by over half.", "The gradients are those of the magnetic state, whose order, uneven filling of the orbitals or slight distortion can give a site a gradient or an asymmetry that the structure's symmetry forbids.", "The gradient at Os depends on how its open d shell is filled, which spin–orbit coupling, left out here, can change. In our tests on four salts of Fe with nearly degenerate d orbitals, the splittings were mostly 1.6 to 3 times too large.", "The remaining notes are on the crystal's structure and ground state.", "Without a U, the gap in r²SCAN+rVV10 of a compound with moments on an open d shell can be several times too narrow.", "The magnetic orders were compared without spin–orbit coupling, which is strong on Os, and can change which is lowest.", "r²SCAN+rVV10 can choose the wrong magnetic order, or give one to a crystal that really has none."], "caution": "The crystal's structure or ground state is in some doubt; see the notes after the results.", "structure": {"cell": {"a": 6.825, "b": 10.77, "c": 6.763, "beta": 113.48}, "sites": [["Au", "2a", 0, 0, 0], ["Os", "2d", 0, 0.5, 0.5], ["Br", "4i", 0.2855, 0, 0.7127], ["Br", "8j", 0.2419, 0.3394, 0.7458]], "relaxed_in": "r²SCAN+rVV10", "starting_structure": "a calculated one from the Alexandria database"}, "values": {"sites": {"Os": {"isomer_shift_mm_per_s": 0.98, "quadrupole_coupling_mm_per_s": 9.12, "Vzz_1e21_V_per_m2": 12.8, "asymmetry": 0.26, "Vzz_axis": "towards a neighbouring Br", "contact_hyperfine_field_T": null}}}, "ground_state": {"method": "r²SCAN+rVV10", "program": "dft", "energy_above_hull_meV_per_atom": 18, "magnetic_order": "antiferromagnetic"}, "notes_on_the_results": {"notes": ["At Os the calculation gives a contact hyperfine field of size 39.8 T.", "By Löwdin's projections in the DFT code, Os's d orbitals hold 6.57 electrons, and dxy + dx²−y² − (dxz + dyz)/2 − dz² is +0.48, with z along the axis of Vzz. These counts move charge from anions to cations, so they compare only between sites with like neighbours, and to about 0.03 electron. A positive imbalance makes Vzz more positive, but uneven p orbitals, which aren't counted, often outweigh it.", "The remaining notes are on the crystal's structure and ground state.", "In its magnetic order, a distortion shifts atoms by up to 0.02 Å, which is averaged out in the structure that is given.", "The ground state's band edges weren't searched for again with spin–orbit coupling, so its gap with that may be too wide."]}, "run_times": {"this_property": ["r²SCAN+rVV10 single point with electric field gradients (32 atoms, 72 k-points, spin-polarised): 65 s on 16 vCPUs (Intel Xeon).", "r²SCAN+rVV10 single point (32 atoms, 72 k-points, spin-polarised): 2.5 min on 16 vCPUs (Intel Xeon).", "Together these used 57 vCPU-minutes."]}}